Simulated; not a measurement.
{"formula": "BaZrS3", "space_group": "Pnma", "property": "relaxed structure and ground state", "method": {"name": "revPBE+D3", "program": "dft", "in_general": "The crystal is relaxed with density functional theory in a plane-wave PAW code, using revPBE+D3, with spin. That is revPBE, a GGA functional, with the D3(BJ) correction for dispersion forces. DFT starts from a learned potential's guess (PET-MAD or PET-OMat) where that lies near the starting structure, and from the starting structure too where the guess goes far. A few collinear magnetic orders are tried wherever a moment survives, and the relaxation keeps the starting symmetry unless such an order lowers it. All this is at 0 K, for perfectly ordered crystals, without zero-point energy, spin–orbit coupling or a Hubbard U."}, "values": {"volume_Å3_per_atom": 24.32, "density_g_per_cm3": 4.43, "formation_energy_eV_per_atom": -1.951, "band_gap_eV": 1.04, "least_direct_gap_eV": 1.04, "magnetic_order": "none"}, "structure": {"cell": {"a": 7.058, "b": 9.932, "c": 6.94}, "sites": [["Ba", "4c", 0.0516, 0.25, 0.4891], ["Zr", "4a", 0, 0, 0], ["S", "4c", 0.4959, 0.25, 0.5659], ["S", "8d", 0.207, 0.5342, 0.7066]], "relaxed_in": "revPBE+D3", "starting_structure": "a calculated one from the Materials Project", "before_relaxation": {"space_group": "Pnma", "cell": {"a": 7.134, "b": 10.042, "c": 7.064}, "sites": [["Ba", "4c", 0.043, 0.25, 0.4912], ["Zr", "4a", 0, 0, 0], ["S", "4c", 0.4942, 0.25, 0.5609], ["S", "8d", 0.2133, 0.5318, 0.7134]]}}, "notes_on_the_results": {"notes": ["Relaxed BaZrS₃: space group Pnma, 20 atoms in the primitive cell, 24.32 Å³ per atom, 4.43 g/cm³", "Neighbours: Ba has 10 S (8 at 3.11 to 3.38 and 2 at 3.87 to 3.96 Å) [2 more S at 4.28 Å]. Zr has 6 S (2 at 2.52, 2 at 2.53 and 2 at 2.54 Å) [ZrS₆ octahedron]. S1 has 2 Zr at 2.52 Å (159° apart) and 4 Ba (2 at 3.11 to 3.18 and 2 at 3.87 to 3.96 Å). S2 has 2 Zr at 2.53 and 2.54 Å (155° apart) and 3 Ba (1 at 3.13, 1 at 3.37 and 1 at 3.38 Å).", "Formation energy: −1.951 eV per atom, from bcc Ba (space group Im-3m), hcp Zr (space group P6_3/mmc) and orthorhombic S₈ (space group Fddd).", "Magnetism: no moments survive from a start with parallel spins.", "Band gap (revPBE+D3): 1.04 eV, direct, at Γ."]}, "run_times": {"this_calculation": ["revPBE+D3 single point, 2 runs (20 atoms): 28 s (24 k-points, spin-polarised) and 32 s (90 k-points) on 4 vCPUs (Intel Xeon).", "revPBE+D3 relaxation (20 atoms, 24 k-points, 5 steps): 45 s on 4 vCPUs (Intel Xeon).", "revPBE+D3 single point with band energies (20 atoms, 24 k-points, bands at 57 k-points): 7 s on 16 vCPUs (AMD EPYC).", "revPBE+D3 single point with band energies (20 atoms, 24 k-points, bands at 18 k-points): 24 s on 4 vCPUs (Intel Xeon).", "s-dftd3, D3 dispersion energies at several volumes (20 atoms): 1 s on 4 vCPUs (Intel Xeon).", "Together these used 11 vCPU-minutes."]}}